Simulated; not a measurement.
{"series": "Core levels after a step on hydroxylated monoclinic ZrO₂(-111), with 4.5 bridging OH per nm²: first a precursor of Zr binds at O–H and loses NMe₂ as HNMe₂; and in this step H₂O replaces the grafted group's NMe₂ with OH, releasing HNMe₂", "what_changes": "the rest of the precursor", "about": "These values are gathered from the members' own records, and the series may have further members that aren't given here. A pair of members is compared in the methods that have both. The methods disagree on it if two put it in opposite orders, each by more than any stated margin, and it's otherwise too close to tell if one is within that margin. Signs are counted likewise. A percentage is null where the mean size is within the margin. Agreement between methods doesn't show that they're right.", "quantities": [{"quantity": "Zr 3d5/2 binding energy from the clean face's vacuum level, in eV", "methods_and_checks": ["Plane-wave PAW DFT in VASP 6.6.1, as the difference of total energies with and without a core hole, corrected on a surface for the hole's periodic images. Each functional takes the same structure, which r²SCAN+rVV10 in our DFT code relaxed, mostly from a learned potential's proposal. Each element's binding energies are tied to one measured line, so the functionals' agreement on their size shows little, and it's their changes between members that test them. The runs have a frozen core, and on our test molecules r²SCAN's 2p shifts of Al, Si, P and S were on average 6 to 7% larger than all-electron PySCF's, by up to 0.6 eV, and some metals' were off by as large a share or more. A small shift whose initial- and final-state parts nearly cancel can be off by a larger one. A member with unlike atoms of an element gives the sort that its note names. Unless the quantity names an element, that atom can be of another element from one member to the next, as the one that binds comes first. Outside metals each face has its own zero, its vacuum level, so a change of binding energy between faces includes that of their potentials, and spectra wouldn't show it as it stands. Members can differ in their site and coverage, and their own records have the known errors."], "members": [{"member": "Zr(NMe₂)₄", "note": "3d5/2 of Zr in C4H13N2OZr, bonded to 2 N and O, and to 2 O of the surface; its sort is unchecked against measurements", "r²SCAN": 185.57, "HSE06": 185.57, "PBEsol": 185.29}, {"member": "ZrCp(NMe₂)₃", "note": "3d5/2 of Zr in C7H12NOZr, bonded to O, N and 5 C, and to 2 O of the surface; its sort is unchecked against measurements", "r²SCAN": 185.87, "HSE06": 185.81, "PBEsol": 185.61}], "agreement": {"margin": 0.1, "all methods": {"on_each_member's_sign": {"agree": 2, "disagree": 0}, "on_each_pair's_order": {"agree": 1, "disagree": 0}}, "HSE06 against r²SCAN": {"on_each_member's_sign": {"agree": 2, "disagree": 0}, "on_each_pair's_order": {"agree": 1, "disagree": 0}, "mean_difference": -0.03, "mean_absolute_difference_as_percent_of_the_mean_size": 0.0, "mean_absolute_difference_in_changes_between_members_as_percent_of_their_mean_size": 20.0}, "PBEsol against r²SCAN": {"on_each_member's_sign": {"agree": 2, "disagree": 0}, "on_each_pair's_order": {"agree": 1, "disagree": 0}, "mean_difference": -0.27, "mean_absolute_difference_as_percent_of_the_mean_size": 0.1, "mean_absolute_difference_in_changes_between_members_as_percent_of_their_mean_size": 6.7}}}, {"quantity": "O 1s binding energy from the clean face's vacuum level, in eV", "methods_and_checks": ["Plane-wave PAW DFT in VASP 6.6.1, as the difference of total energies with and without a core hole, corrected on a surface for the hole's periodic images. Each functional takes the same structure, which r²SCAN+rVV10 in our DFT code relaxed, mostly from a learned potential's proposal. Each element's binding energies are tied to one measured line, so the functionals' agreement on their size shows little, and it's their changes between members that test them. The runs have a frozen core, and on our test molecules r²SCAN's 2p shifts of Al, Si, P and S were on average 6 to 7% larger than all-electron PySCF's, by up to 0.6 eV, and some metals' were off by as large a share or more. A small shift whose initial- and final-state parts nearly cancel can be off by a larger one. A member with unlike atoms of an element gives the sort that its note names. Unless the quantity names an element, that atom can be of another element from one member to the next, as the one that binds comes first. Outside metals each face has its own zero, its vacuum level, so a change of binding energy between faces includes that of their potentials, and spectra wouldn't show it as it stands. Members can differ in their site and coverage, and their own records have the known errors."], "members": [{"member": "Zr(NMe₂)₄", "note": "1s of O in C4H13N2OZr, bonded to H and Zr, and to Zr of the surface; its sort is unchecked against measurements", "r²SCAN": 536.7, "HSE06": 536.72, "PBEsol": 536.7}, {"member": "ZrCp(NMe₂)₃", "note": "1s of O in C7H12NOZr, bonded to H and Zr, and to Zr of the surface; its sort is unchecked against measurements", "r²SCAN": 536.66, "HSE06": 536.67, "PBEsol": 536.68}], "agreement": {"margin": 0.1, "all methods": {"on_each_member's_sign": {"agree": 2, "disagree": 0}, "on_each_pair's_order": {"agree": 0, "disagree": 0, "too_close_to_tell": 1}}, "HSE06 against r²SCAN": {"on_each_member's_sign": {"agree": 2, "disagree": 0}, "on_each_pair's_order": {"agree": 0, "disagree": 0, "too_close_to_tell": 1}, "mean_difference": 0.015, "mean_absolute_difference_as_percent_of_the_mean_size": 0.0, "mean_absolute_difference_in_changes_between_members_as_percent_of_their_mean_size": null}, "PBEsol against r²SCAN": {"on_each_member's_sign": {"agree": 2, "disagree": 0}, "on_each_pair's_order": {"agree": 0, "disagree": 0, "too_close_to_tell": 1}, "mean_difference": 0.01, "mean_absolute_difference_as_percent_of_the_mean_size": 0.0, "mean_absolute_difference_in_changes_between_members_as_percent_of_their_mean_size": null}}}, {"quantity": "N 1s binding energy from the clean face's vacuum level, in eV", "methods_and_checks": ["Plane-wave PAW DFT in VASP 6.6.1, as the difference of total energies with and without a core hole, corrected on a surface for the hole's periodic images. Each functional takes the same structure, which r²SCAN+rVV10 in our DFT code relaxed, mostly from a learned potential's proposal. Each element's binding energies are tied to one measured line, so the functionals' agreement on their size shows little, and it's their changes between members that test them. The runs have a frozen core, and on our test molecules r²SCAN's 2p shifts of Al, Si, P and S were on average 6 to 7% larger than all-electron PySCF's, by up to 0.6 eV, and some metals' were off by as large a share or more. A small shift whose initial- and final-state parts nearly cancel can be off by a larger one. A member with unlike atoms of an element gives the sort that its note names. Unless the quantity names an element, that atom can be of another element from one member to the next, as the one that binds comes first. Outside metals each face has its own zero, its vacuum level, so a change of binding energy between faces includes that of their potentials, and spectra wouldn't show it as it stands. Members can differ in their site and coverage, and their own records have the known errors."], "members": [{"member": "Zr(NMe₂)₄", "note": "1s of N in C4H13N2OZr, bonded to 2 C and Zr, and to Zr of the surface; its sort is unchecked against measurements", "r²SCAN": 402.6, "HSE06": 402.69, "PBEsol": 402.77}, {"member": "ZrCp(NMe₂)₃", "note": "1s of N in C7H12NOZr, bonded to 2 C and Zr, and to Zr of the surface; its sort is unchecked against measurements", "r²SCAN": 402.65, "HSE06": 402.74, "PBEsol": 402.84}], "agreement": {"margin": 0.1, "all methods": {"on_each_member's_sign": {"agree": 2, "disagree": 0}, "on_each_pair's_order": {"agree": 0, "disagree": 0, "too_close_to_tell": 1}}, "HSE06 against r²SCAN": {"on_each_member's_sign": {"agree": 2, "disagree": 0}, "on_each_pair's_order": {"agree": 0, "disagree": 0, "too_close_to_tell": 1}, "mean_difference": 0.09, "mean_absolute_difference_as_percent_of_the_mean_size": 0.0, "mean_absolute_difference_in_changes_between_members_as_percent_of_their_mean_size": null}, "PBEsol against r²SCAN": {"on_each_member's_sign": {"agree": 2, "disagree": 0}, "on_each_pair's_order": {"agree": 0, "disagree": 0, "too_close_to_tell": 1}, "mean_difference": 0.18, "mean_absolute_difference_as_percent_of_the_mean_size": 0.0, "mean_absolute_difference_in_changes_between_members_as_percent_of_their_mean_size": null}}}, {"quantity": "C 1s binding energy from the clean face's vacuum level, in eV", "methods_and_checks": ["Plane-wave PAW DFT in VASP 6.6.1, as the difference of total energies with and without a core hole, corrected on a surface for the hole's periodic images. Each functional takes the same structure, which r²SCAN+rVV10 in our DFT code relaxed, mostly from a learned potential's proposal. Each element's binding energies are tied to one measured line, so the functionals' agreement on their size shows little, and it's their changes between members that test them. The runs have a frozen core, and on our test molecules r²SCAN's 2p shifts of Al, Si, P and S were on average 6 to 7% larger than all-electron PySCF's, by up to 0.6 eV, and some metals' were off by as large a share or more. A small shift whose initial- and final-state parts nearly cancel can be off by a larger one. A member with unlike atoms of an element gives the sort that its note names. Unless the quantity names an element, that atom can be of another element from one member to the next, as the one that binds comes first. Outside metals each face has its own zero, its vacuum level, so a change of binding energy between faces includes that of their potentials, and spectra wouldn't show it as it stands. Members can differ in their site and coverage, and their own records have the known errors."], "members": [{"member": "Zr(NMe₂)₄", "note": "1s of C in C4H13N2OZr, bonded to 3 H and N; its sort is unchecked against measurements", "r²SCAN": 290.08, "HSE06": 290.11, "PBEsol": 290.03}, {"member": "ZrCp(NMe₂)₃", "note": "1s of C in C7H12NOZr, bonded to 3 H and N; its sort is unchecked against measurements", "r²SCAN": 290.02, "HSE06": 290.06, "PBEsol": 289.97}], "agreement": {"margin": 0.1, "all methods": {"on_each_member's_sign": {"agree": 2, "disagree": 0}, "on_each_pair's_order": {"agree": 0, "disagree": 0, "too_close_to_tell": 1}}, "HSE06 against r²SCAN": {"on_each_member's_sign": {"agree": 2, "disagree": 0}, "on_each_pair's_order": {"agree": 0, "disagree": 0, "too_close_to_tell": 1}, "mean_difference": 0.035, "mean_absolute_difference_as_percent_of_the_mean_size": 0.0, "mean_absolute_difference_in_changes_between_members_as_percent_of_their_mean_size": null}, "PBEsol against r²SCAN": {"on_each_member's_sign": {"agree": 2, "disagree": 0}, "on_each_pair's_order": {"agree": 0, "disagree": 0, "too_close_to_tell": 1}, "mean_difference": -0.05, "mean_absolute_difference_as_percent_of_the_mean_size": 0.0, "mean_absolute_difference_in_changes_between_members_as_percent_of_their_mean_size": null}}}, {"quantity": "shift from the substrate's own line, of a surface atom that the species has changed, in eV", "methods_and_checks": ["Plane-wave PAW DFT in VASP 6.6.1, as the difference of total energies with and without a core hole, corrected on a surface for the hole's periodic images. Each functional takes the same structure, which r²SCAN+rVV10 in our DFT code relaxed, mostly from a learned potential's proposal. Each element's binding energies are tied to one measured line, so the functionals' agreement on their size shows little, and it's their changes between members that test them. The runs have a frozen core, and on our test molecules r²SCAN's 2p shifts of Al, Si, P and S were on average 6 to 7% larger than all-electron PySCF's, by up to 0.6 eV, and some metals' were off by as large a share or more. A small shift whose initial- and final-state parts nearly cancel can be off by a larger one. A member with unlike atoms of an element gives the sort that its note names. Unless the quantity names an element, that atom can be of another element from one member to the next, as the one that binds comes first. Outside metals each face has its own zero, its vacuum level, so a change of binding energy between faces includes that of their potentials, and spectra wouldn't show it as it stands. Members can differ in their site and coverage, and their own records have the known errors."], "members": [{"member": "Zr(NMe₂)₄", "note": "3d5/2 of surface Zr bonded to 6 O, and to O of the species; its sort is unchecked against measurements", "r²SCAN": 0.28, "HSE06": 0.32, "PBEsol": 0.26}, {"member": "ZrCp(NMe₂)₃", "note": "3d5/2 of surface Zr bonded to 6 O, and to O of the species; its sort is unchecked against measurements", "r²SCAN": 0.28, "HSE06": 0.31, "PBEsol": 0.26}], "agreement": {"margin": 0.1, "all methods": {"on_each_member's_sign": {"agree": 2, "disagree": 0}, "on_each_pair's_order": {"agree": 0, "disagree": 0, "too_close_to_tell": 1}}, "HSE06 against r²SCAN": {"on_each_member's_sign": {"agree": 2, "disagree": 0}, "on_each_pair's_order": {"agree": 0, "disagree": 0, "too_close_to_tell": 1}, "mean_difference": 0.035, "mean_absolute_difference_as_percent_of_the_mean_size": 12.5, "mean_absolute_difference_in_changes_between_members_as_percent_of_their_mean_size": null}, "PBEsol against r²SCAN": {"on_each_member's_sign": {"agree": 2, "disagree": 0}, "on_each_pair's_order": {"agree": 0, "disagree": 0, "too_close_to_tell": 1}, "mean_difference": -0.02, "mean_absolute_difference_as_percent_of_the_mean_size": 7.1, "mean_absolute_difference_in_changes_between_members_as_percent_of_their_mean_size": null}}}]}